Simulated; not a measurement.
{"material": "amorphous Sc₀.₈Si₀.₂O₁.₆ on monolayer WS₂", "family": "amorphous insulators on monolayer channels", "design": {"channel": "WS2", "host": "Sc", "guest": "Si", "share": 0.2, "nitrogen": 0}, "what": "band alignment of amorphous Sc₀.₈Si₀.₂O₁.₆ and monolayer WS₂, as the mean of 13 stacks", "method": "A stack is periodic, with one perfect trigonal prismatic sheet of 12 formula units between the two faces of a film of the insulator. The film was melted and quenched alone by the learned potential PET-MAD, with every mass set to 25 u, and four hydrogens on each face, which extra anions balance (two H₂O in an oxide). Restraints kept it within 21 Å, the anions apart, and each hydrogen on an anion near its face. That potential, with D3's dispersion, laid the sheet on the film and set the stack's height. Then r²SCAN+rVV10 relaxed its atoms for up to about eight steps at Γ, and r²SCAN at one other k-point lined up the sheet and the film's middle by the potentials at their atoms. The insulator's edges are medians over 6 cells of the glass alone, which PET-MAD quenched and r²SCAN relaxed. They are from PBE0 with 1/ε∞ of exact exchange, in one snapshot of PET-MAD's zero-point and 300 K vibrations. The sheet is cut from the 2H crystal, as r²SCAN+rVV10 relaxes that. Its edges are the free sheet's in HSE06, each moved as spin–orbit coupling moves r²SCAN's. The code is our DFT code, but for the crystal, the spin–orbit shifts and the glass's ε∞, which are VASP's. VASP is version 6.6.1, in our patched build r9 for the channel, and our patched build r10 for the permittivity. Stacks and cells of the glass are tested by their structures, with limits of our own, and those that fail are left out of the means. A stack fails if its film flew apart in the melt, if its film is polarised, if it holds a molecule of N₂, or if it partly crystallised. A cell of the glass fails for either of the last two reasons, and also counts as partly crystallised if neighbouring cations' bond-order vectors q₆ overlap by over 0.5 on average. One with a bond between two anions is also run in r²SCAN on 2×2×2 k-points, and fails unless it has a gap of at least 0.5 eV there. Any that fail several tests are counted under only one. The method's own check against measurements was made without these tests. A film counts as polarised if its ions' formal charges, such as −2 for O, add up to a dipole of over 15 e Å, or if its potential varies by over 1 eV with depth. That potential is r²SCAN's at the atoms, less the bulk glass's, averaged over each of six layers 3 Å deep, and without the part that the two surfaces share in the median of this design's films. PET-MAD gives forces in two ways, as the gradient of its energy and by a quicker direct prediction, which needn't agree with it. The glass alone was quenched with the gradient. The stacks, and the glasses in the method's own check against measurements, were quenched with the direct forces. The optical permittivity is from r²SCAN in VASP.", "check_against_measurements": {"summary": "This method failed its check, against 20 barriers for holes by photoemission on MoS₂ and WS₂ of one or more layers. A change of insulator was 1.31 eV off (root mean square), where 0.5 was allowed and predicting no change gives 1.28. The values were 1.0 eV off, and the worst, one each of TiO₂ and ZnO, 2.5 eV. Three changes of channel on silica were 0.95 eV off, against 0.57. Six conduction edges by internal photoemission were from 0.4 eV too low to 1.4 eV too high. These figures are from before hydrogen was tethered to the anions in the melt. The channel's gap, which the barrier for electrons subtracts, is unchecked, as are the density, the permittivity and the bonds.", "properties": {}}, "caveats": ["A stack has a gap if r²SCAN gives it over 0.3 eV at its one k-point. The others are averaged in, and the mean is unsound if they are the majority.", "By our own rule, a cell is partly crystallised if its cations' strongest Bragg peak is over half a perfect crystal's. Glassy ones have 0.15 to 0.4 of it, and some lie between.", "The hybrid's gaps of these glasses can miss those of real films by about 2 eV either way. Silica's is 9.9 eV against a measured 8.9 (Afanas'ev and Stesmans, 2000).", "The quick quench leaves defects in some films, such as molecules of water, or silicon with under four anions."], "caution": "Some of these results are doubtful; see the notes after them.", "percent_of_stacks_with_a_gap": 100.0, "channel_gap_ev": 2.09, "values": {"electron_barrier_ev": 2.284, "hole_barrier_ev": 1.941, "insulator_gap_ev": 6.314, "density_g_cm3": 3.435, "optical_permittivity": 3.733}, "standard_errors_of_sampling": {"electron_barrier_ev": 0.113, "hole_barrier_ev": 0.095, "insulator_gap_ev": 0.137, "density_g_cm3": 0.046, "optical_permittivity": 0.043}, "standard_deviation_between_stacks_ev": 0.221, "with_the_glass_edges_from": {"r2scan": {"electron_barrier_ev": 1.476, "hole_barrier_ev": 0.929}, "hse06": {"electron_barrier_ev": 2.0, "hole_barrier_ev": 1.604}, "dielectric_dependent_pbe0_at_rest": {"electron_barrier_ev": 2.417, "hole_barrier_ev": 2.12}}, "tests_of_the_structures": {"stacks": {"calculated": 16, "passed": 13, "polarised": 3}, "cells_of_the_glass": {"calculated": 6, "passed": 6}}, "estimate_for_four_sheets": {"how": "No such stack was calculated. Four free sheets' edges are placed by the potentials at their outermost sheet's atoms, in the monolayer's line-up. They are from a 6×6 k-mesh, which can widen the gap by about 0.1 eV.", "electron_barrier_ev": 2.319, "hole_barrier_ev": 2.322, "channel_gap_ev": 1.674}, "definitions": "The barrier for holes is the channel's valence edge less the insulator's, and that for electrons is the insulator's conduction edge less the channel's. By our own rule, the glass's valence edge passes over one filled level for every 20 anions, which in oxides usually puts it 0.2 to 0.7 eV under the highest, and with nitrogen can put it further. Its conduction edge passes over up to as many empty levels that are spread over fewer than ten atoms.", "notes_on_the_results": {"caveats": ["The barriers rest on the dipoles of the film's faces, which the potential and the assumed amount of hydrogen set, and the standard errors leave that out. The potential feels no long-range field, and nothing keeps a film unpolarised. So a stack's barriers are for the film's middle, between faces whose own can differ by up to 1 eV in the stacks that count. An insulator that is grown on a sheet may meet it quite differently, and its screening of the sheet's gap isn't included."]}, "run_times": ["r²SCAN and HSE06 on the channel in our DFT code, 2 runs (3 to 12 atoms): 22 to 28 s each on 16 vCPUs (AMD EPYC, Intel Xeon).", "melt and quench of the film with PET-MAD, 16 runs (129 atoms): 1,829 to 2,538 s each on 4 vCPUs (AMD EPYC).", "relaxation of the sheet on the film with PET-MAD and D3, 16 runs (165 atoms): 393 to 1,036 s each on 4 vCPUs (AMD EPYC).", "r²SCAN+rVV10 relaxation of the stack in our DFT code, 16 runs (165 atoms): 64 to 180 s each on 16 vCPUs (AMD EPYC, Intel Xeon).", "melt, quench and vibrations of the glass with PET-MAD, on its energy's gradient, 6 runs (104 atoms): 3,682 to 3,884 s each on 4 vCPUs (AMD EPYC).", "r²SCAN relaxation of the glass in our DFT code, 6 runs (104 atoms): 75 to 709 s each on 16 vCPUs (AMD EPYC, Intel Xeon).", "levels of the glass in our DFT code, once with HSE06 and twice with dielectric-dependent PBE0, 6 runs (104 atoms): 273 to 577 s each on 16 vCPUs (AMD EPYC, Intel Xeon)."]}